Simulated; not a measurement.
{"formula": "Sr3Ag2Fe2O5Se2", "space_group": "I4/mmm", "property": "refractive index and optical absorption", "method": {"name": "r²SCAN by independent particles, moved to HSE06's gap, without excitons, local fields, phonons or spin–orbit coupling", "program": "dft", "known_error": "We have no test on magnets, and in our tests on 54 other crystals with direct gaps over 1.2 eV, it missed the refractive index measured below the gap by 3% on average."}, "notes": ["In a magnet one shift for all transitions is crude, and those within an ion's own shell, which colour many such crystals, are missing.", "The onsets share the error of HSE06's gap. In our tests on 44 magnetic insulators of 3d metals, HSE06 missed the measured gap, mostly an edge of absorption, by 0.7 eV on average, and was usually too wide.", "The remaining notes are on the crystal's structure and ground state.", "r²SCAN can choose the wrong magnetic order, or give one to a crystal that really has none."], "caution": "The crystal's structure or ground state is in some doubt; see the notes after the results.", "structure": {"cell": {"a": 3.986, "c": 28.394}, "sites": [["Ag", "4d", 0, 0.5, 0.25], ["Sr", "2a", 0, 0, 0], ["Sr", "4e", 0, 0, 0.1296], ["Fe", "4e", 0, 0, 0.4345], ["O", "2b", 0, 0, 0.5], ["O", "8g", 0, 0.5, 0.074], ["Se", "4e", 0, 0, 0.3178]], "relaxed_in": "r²SCAN", "starting_structure": "a calculated one from the Open Quantum Materials Database"}, "values": {"refractive_index_at_long_wavelengths": 2.46, "electronic_permittivity": 6.04, "refractive_index_at_589_nm": 2.69, "refractive_index_at_589_nm_by_polarisation": {"across c": 2.66, "along c": 2.75}, "birefringence_at_long_wavelengths": 0.098, "birefringence_at_589_nm": 0.089, "abbe_number": null, "onset_of_direct_absorption_at_1_per_μm_eV": 2.39, "onset_above_band_gap_eV": 0.21, "onset_of_direct_absorption_at_10_per_μm_eV": 2.85, "direct_absorption_at_589_nm_per_μm": 0, "efficiency_of_an_ideal_solar_cell_0.5_μm_thick_by_direct_absorption_percent": 14.2}, "ground_state": {"method": "r²SCAN", "program": "dft", "energy_above_hull_meV_per_atom": 0, "magnetic_order": "antiferromagnetic"}, "notes_on_the_results": {"notes": ["Every transition is moved up by 0.82 eV, which makes the least direct gap 2.19 eV, as in HSE06. That is also its band gap.", "The transition across r²SCAN's least direct gap is forbidden or nearly so: its Kane energy 2|p|²/m is under 0.01 eV. The first transition at that point whose mean Kane energy is 1 eV or more lies 0.26 eV higher.", "The polarisations' onsets lie close together: their spread, from where one reaches 1 per μm to where all do, is 0.07 eV.", "Up to 9 eV, the mean ε₂, smoothed, has peaks of 7.2 at 4.4 eV, 5.8 at 6.3 eV and 5.8 at 6.8 eV.", "The mean index rises by 0.2652 from 656 to 486 nm, for an Abbe number of 6.4, which doesn't count, since the crystal absorbs at or near those wavelengths.", "Sunlight (AM1.5G) offers 10.9 mA/cm² above the band gap of 2.19 eV, of which a film 500 nm thick on a mirror, with no reflection at its front, absorbs 8.2. With only the radiative loss of a perfect absorber with that gap, a film's efficiency would be 14.2%.", "The remaining notes are on the crystal's structure and ground state.", "Without a U, the gap in r²SCAN of a compound with moments on an open d shell can be several times too narrow."]}, "run_times": {"this_property": ["HSE06 single point with band energies (28 atoms, 20 k-points, bands at 5 k-points, spin-polarised): 76 s on 32 vCPUs (AMD EPYC).", "r²SCAN single point with independent-particle optics, 2 runs (28 atoms, 80 k-points, spin-polarised): 77 s (1 k-point for the optics, 87 empty bands) and 47 min (142 empty bands) on 16 vCPUs (AMD EPYC).", "Together these used 14 vCPU-hours."]}}